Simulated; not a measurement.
{"formula": "HfZr3C2S2", "space_group": "P3m1", "property": "Bader charges", "method": {"name": "r²SCAN, with Bader's analysis of the density", "program": "our DFT code", "known_error": "In our tests on over 100 crystals, our DFT code's and VASP's mean charges of an element differed by 0.01 e in the median, and by about 0.3 e at most, in perchlorates, where our DFT code's match a calculation with all the electrons."}, "notes": ["A Bader charge is not an oxidation state: in a salt it's usually smaller, and in an alloy it also counts how the atoms share the space.", "Our own script averages the atoms' charges, and gives any maximum of the density on a bond between two like atoms of a non-metal or metalloid to those atoms.", "Electrons between the atoms, as in an electride, count as an atom's unless the density has a maximum there.", "The values leave out spin–orbit coupling."], "values": {"mean_charges_e": {"Hf": 1.89, "Zr": 1.8, "C": -2.23, "S": -1.42}, "mean_basin_volumes_Å3": {"Hf": 12.3, "Zr": 12.7, "C": 14.9, "S": 21.3}}, "structure": {"cell": {"a": 3.415, "c": 12.159}, "sites": [["Hf", "1a", 0, 0, 0], ["Zr", "1a", 0, 0, 0.299], ["Zr", "1b", "1/3", "2/3", 0.5003], ["Zr", "1b", "1/3", "2/3", 0.8008], ["C", "1c", "2/3", "1/3", 0.3993], ["C", "1c", "2/3", "1/3", 0.9046], ["S", "1a", 0, 0, 0.6509], ["S", "1b", "1/3", "2/3", 0.1469]], "relaxed_in": "r²SCAN", "starting_structure": "a calculated one from the Open Quantum Materials Database"}, "ground_state": {"method": "r²SCAN", "program": "our DFT code", "energy_above_hull_meV_per_atom": 0, "magnetic_order": "none"}, "run_times": {"this_property": ["Our DFT code, r²SCAN single point with Bader charges (8 atoms, 900 k-points): 30 s on 4 vCPUs (AMD EPYC)."]}}